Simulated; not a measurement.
{"formula": "Sc2Ni3Zn", "space_group": "P6_3/mmc", "property": "relaxed structure and formation energy", "method": {"name": "r²SCAN", "program": "dft", "known_error": "On alloys and other crystals with few anions or none in our tests, it missed measured formation enthalpies by 0.05 eV per atom and volumes by 1.5% on average. Its competing phases and elements may have used any of our builds. Put on one zero, their energies agreed within 0.13 meV per atom in nine of ten, but about one magnetic run in fifty ended in another state."}, "notes": ["A learned potential took the relaxation's first steps, and DFT finished it. No distortion of lower symmetry was looked for, except any that an order of spins or orbitals brings, so the crystal may be unstable against one.", "The hull is built from a list of measured and predicted phases of these elements, in the same method. Most of those were relaxed by a learned potential and then loosely by DFT, which in a few left the potential's cell as it was.", "In our tests the cohesive energies of 22 transition metals missed by 0.4 eV per atom on average, and a compound carries its elements' errors in proportion.", "The states at the Fermi level are averaged over about 0.1 eV.", "The formation energy is relative to hcp Sc (ferromagnetic in r²SCAN, unlike the real metal; the moments lower that metal by about 40 meV per Sc atom), ferromagnetic fcc Ni and hcp Zn.", "Our list of phases has no other structure of this formula, so none was compared."], "values": {"formation_energy_eV_per_atom": -0.483, "energy_above_hull_meV_per_atom": 1, "cohesive_energy_eV_per_atom": 4.4, "band_gap_eV": 0.0, "states_at_fermi_level_per_eV_per_atom": 0.6, "unenhanced_sommerfeld_coefficient_mJ_per_K2_per_mol_of_atoms": 1.41, "density_g_per_cm3": 6.53, "volume_Å3_per_atom": 14.05, "magnetic_order": "none", "dimensions_of_bonding": 3, "is_polar": false, "nearest_neighbours_Å": {"Ni–Ni": 2.44, "Ni–Zn": 2.44, "Sc–Ni": 2.8}, "neighbours": {"Sc": "9 Ni (3 at 2.80 and 6 at 2.90 Å), 3 Zn at 2.92 Å and 4 Sc (1 at 2.95 and 3 at 3.04 Å)", "Ni": "4 Ni (2 at 2.44 and 2 at 2.55 Å), 2 Zn at 2.44 Å and 6 Sc (2 at 2.80 and 4 at 2.90 Å) [icosahedron]", "Zn": "6 Ni at 2.44 Å and 6 Sc at 2.92 Å [icosahedron]"}, "shortest_distances_of_other_pairs_Å": {"Zn–Zn": 3.9}, "lowest_mixture_of_other_formulas": [{"formula": "ScNi2", "space_group": "Fd-3m", "share_of_atoms": 0.5, "formation_energy_eV_per_atom": -0.488, "structure_is_from": "the Materials Project"}, {"formula": "ScNiZn", "space_group": "Cmcm", "share_of_atoms": 0.5, "formation_energy_eV_per_atom": -0.48, "structure_is_by_analogy": true}], "energy_above_that_mixture_meV_per_atom": 1}, "structure": {"cell": {"a": 4.997, "c": 7.797}, "sites": [["Sc", "4f", "1/3", "2/3", 0.0608], ["Ni", "6h", 0.8296, 0.6592, 0.25], ["Zn", "2a", 0, 0, 0]], "relaxed_in": "r²SCAN", "before_relaxation": {"source": "a calculated one from the Alexandria database", "space_group": "P6_3/mmc", "cell": {"a": 5.039, "c": 7.889}, "sites": [["Sc", "4f", "1/3", "2/3", 0.0611], ["Ni", "6h", 0.8293, 0.6586, 0.25], ["Zn", "2a", 0, 0, 0]]}}, "notes_on_the_results": {"notes": ["The relaxed crystal is itself among the listed phases, one from Alexandria.", "No lower state came from starting with parallel or opposed spins."]}, "run_times": {"relaxation_and_ground_state": ["The learned potential PET-OMat, first guess at the structure, which DFT may not use (12 atoms): 7 s on 4 vCPUs (AMD EPYC).", "r²SCAN single point, 10 runs (12 atoms): from 8 s (75 k-points, spin-polarised) to 33 s (245 k-points, spin-polarised, light settings) on 4 vCPUs (AMD EPYC), summing to 2.5 min.", "r²SCAN single point, 2 runs (24 atoms, 120 k-points, spin-polarised, light settings): 25 to 30 s each on 16 vCPUs (AMD EPYC).", "r²SCAN relaxation (12 atoms, 320 k-points, 7 steps): 11 s on 16 vCPUs (AMD EPYC).", "r²SCAN single point with band energies (12 atoms, 320 k-points, bands at 129 k-points): 8 s on 16 vCPUs (AMD EPYC).", "Together these used 30 vCPU-minutes."]}}